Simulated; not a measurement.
{"formula": "SrPt3P", "space_group": "P4/nmm", "property": "phonon-limited electrical resistivity", "method": {"name": "Harmonic phonons and their coupling to the electrons by linear response in r²SCAN, without spin–orbit coupling, and then the Boltzmann equation, whose result our own script scales to the converged plasma energy", "program": "dft", "known_error": "In our tests it gave 0.35 to 1.6 times the measured resistivities of 37 compounds, and typically 0.85 times."}, "notes": ["The mesh of phonons stands for a supercell 16 Å wide. The electrons' smearing of 0.4 eV, with which the phonons were calculated, can hide a weak charge-density wave. For the sums over the Fermi surface, the phonons and their coupling were interpolated onto a much denser mesh.", "The resistivity that is given without an axis is the inverse of the conductivity's mean over directions, the mean free path is a mean too, and the plasma energy a root mean square.", "In our tests on 20 superconductors, λ in r²SCAN was typically 1.5 times the value inferred from experiment."], "caution": "Some of these results are doubtful; see the notes after them.", "values": {"resistivity_300K_microohm_cm": 180, "resistivity_by_axis_300K_microohm_cm": {"a": 200, "c": 150}, "resistivity_rise_300K_percent_per_K": 0.34, "resistivity_77K_microohm_cm": 44, "resistivity_of_8nm_wire_along_best_of_three_axes_300K_microohm_cm": 190, "current_weighted_mean_free_path_300K_nm": 2.5, "drude_lifetime_300K_fs": 2.0, "electronic_thermal_conductivity_by_wiedemann_franz_300K_W_per_m_K": 4.1, "plasma_energy_eV": 3.7, "plasma_energy_by_axis_eV": {"a": 3.5, "c": 4.1}, "root_mean_square_fermi_speed_1e6_m_per_s": 0.47, "states_of_both_spins_at_fermi_level_per_eV_per_atom": 0.43, "electron_phonon_coupling_lambda": 4.08, "transport_electron_phonon_coupling": 2.95, "phonon_energy_below_which_half_of_the_transport_coupling_lies_meV": 2.9, "phonon_energy_below_which_half_of_the_resistivity_at_77K_lies_meV": 2.9}, "structure": {"origin_choice": 2, "cell": {"a": 5.834, "c": 5.416}, "sites": [["Sr", "2a", 0.75, 0.25, 0], ["Pt", "2c", 0.25, 0.25, 0.1367], ["Pt", "4e", 0, 0, 0.5], ["P", "2c", 0.25, 0.25, 0.724]], "relaxed_in": "r²SCAN", "starting_structure": "a calculated one from the Materials Cloud three-dimensional crystals database, as copied in the data set Massive Atomic Diversity"}, "ground_state": {"method": "r²SCAN", "program": "dft", "energy_above_hull_meV_per_atom": 0, "magnetic_order": "none"}, "notes_on_the_results": {"notes": ["A separate calculation in PBEsol, with spin–orbit coupling, gave 92 μΩ cm at 300 K, so either value may be well off.", "Half of λ_tr comes from phonons under 2.9 meV. Phonons this soft may be real, or too soft. In our test, r²SCAN gave Cd such phonons, and two to three times its measured resistivity.", "In μΩ cm, the resistivity is 1207 times the transport coupling, λ_tr, over the square of the plasma energy in eV, times 0.99 for how fully 300 K excites the phonons, and times 0.69 for the rest: the current favours the states that scatter least, and the bands change within kT of the Fermi level. The rise with temperature and the value at 77 K are by Ziman's formula, which at 77 K lay 10 to 80% above the full Boltzmann equation in our tests.", "The mean free path is so short that a real crystal's resistivity would begin to saturate, below the value given. The wire is a square one along c, the best of three directions at right angles, whose walls scatter every electron diffusely. Wires in other directions may differ: in our two tests on cubic metals, they gave up to 7% more in NiAl, and about twice as much in ReO₃.", "The mean free path isn't scaled to the converged plasma energy, and its convergence with the mesh for the Fermi surface wasn't checked. With an eighth of the points on the mesh for the Fermi surface, the resistivity comes out 3% lower, and changes by up to 10% along single directions, and the wire's differs by 9%. That is usually mostly the coarser mesh's own error, and no error bar. The full mesh's density of states is within 3% of the converged one. There were 2 runs, in which the phonons' mesh, the k-points and the Fermi surface's mesh stood for supercells of the following widths. At 12, 35 and 93 Å, the softest phonons depended much on their interpolation, and λ was 4.17. The run at 16, 32 and 97 Å gave this result. At q = (0.5, 0, 0) and q = (0.5, 0, 0.5) in the reciprocal axes of the cell that is given, where a distortion would double the primitive cell, the phonons are merely interpolated, so an instability there could be missed. Correcting the interpolated phonons on a finer mesh of k-points moves λ by 24%, so it is rougher than usual.", "Its λ is over 1.3, and one so large is often overstated. In our test, three compounds with one got about two to four times the λ that measurements give. The resistivity rises with λ. Spin–orbit coupling is left out, which may matter with Pt."]}, "run_times": {"this_property": ["r²SCAN single point, 2 runs (10 atoms): 5 s (48 k-points) and 29 s (490 k-points) on 4 vCPUs (Intel Xeon).", "r²SCAN relaxation (10 atoms, 200 k-points, 2 steps): 13 s on 4 vCPUs (Intel Xeon 6975P-C).", "r²SCAN DFPT electron–phonon coupling with its ground state, Boltzmann resistivity and Eliashberg equations, 2 runs (10 atoms): 27 min (216 k-points, 8-point q-mesh, 4,096-point fine k- and q-mesh) and 2.0 h (6×6×6 k-mesh, 3×3×3 q-mesh, 18×18×18 fine k- and q-mesh) on 60 vCPUs (AMD EPYC).", "Together these used 147 vCPU-hours."]}}